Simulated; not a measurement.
{"formula": "SbSeI", "space_group": "Pnma", "property": "the optical frequencies, with the atoms that move in each", "method": {"name": "lattice dynamics at Γ, starting from the crystal as relaxed in r²SCAN+D4", "program": "our DFT code", "run_in": "r²SCAN+D4", "as_run": ["Our DFT code calculated the vibrations at Γ from displacements in r²SCAN+D4, for the relaxed crystal."], "in_general": "The harmonic frequencies at the zone centre of the primitive cell are calculated in the ground state's own method and magnetic order, for a metal or an insulator. They leave out the longitudinal shift, anharmonicity and the rest of the zone, so they can't show that a crystal is stable. Against 15 or more crystals' measurements, r²SCAN's and HSE06's highest frequency was typically 2 or 3% off, more if soft. Our DFT code gives the force constants, or VASP the forces on displaced atoms, from which our own scripts take them. The scripts impose the crystal's symmetry and the acoustic sum rule, and find the modes."}, "notes": ["Our DFT code calculated the vibrations at Γ from displacements in r²SCAN+D4, for the relaxed crystal."], "values": {"lowest_optical_vibration_at_Γ_in_cm⁻¹": 22, "highest_vibration_at_Γ_without_the_longitudinal_shift_in_cm⁻¹": 221}, "structure": {"cell": {"a": 8.915, "b": 4.149, "c": 10.544}, "sites": [["Sb", "4c", 0.112, 0.25, 0.1298], ["Se", "4c", 0.3365, 0.25, 0.4553], ["I", "4c", 0.0166, 0.25, 0.6748]], "relaxed_in": "r²SCAN+D4", "starting_structure": "a measured one from the Crystallography Open Database"}, "notes_on_the_results": {"notes": ["Optical vibrations at Γ in cm⁻¹, each with the element that has the largest share of its kinetic energy: 22 (68% Sb), 30 (46% I), 36 (55% Sb), 38 (65% I), 42 (67% I), 45 (98% Sb), 47 (58% Sb), 50 (76% I), 50 (94% Sb), 57 (96% I), 63 (69% I), 66 (65% I), 70 (97% I), 70 (57% I), 72 (94% I), 97 (45% Sb), 101 (55% I), 105 (50% Sb), 106 (58% I), 118 (37% Sb), 124 (79% Se), 124 (75% Se), 126 (45% Se), 135 (97% Se), 137 (96% Se), 169 (62% Se), 176 (62% Se), 180 (57% Se), 182 (52% Sb), 212 (71% Se), 216 (71% Se), 219 (58% Se), 221 (60% Se). In a polar crystal these are the transverse frequencies.", "Each element's frequency in cm⁻¹, if one of its atoms moved in every primitive cell, all in step, with the other atoms held, as a root mean square over sites and directions: Sb 115, Se 151 and I 72. The root mean square of all the frequencies at Γ, with the three acoustic ones as zero, is 117 cm⁻¹."]}, "run_times": {"this_calculation": ["Our DFT code, r²SCAN+D4 finite-difference Γ-point phonons with their ground state (12 atoms, 40 k-points): 74 s on 16 vCPUs (AMD EPYC)."]}}